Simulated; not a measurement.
{"formula": "Ni2FePdO6", "space_group": "R3", "property": "surface energy and work function", "of": {"face": "(0 0 0 1)", "terminations": ["Ni, with 3 O at 0.84 Å beneath it as cut", "Ni, with 3 O at 0.89 Å beneath it as cut"]}, "method": {"name": "r²SCAN on a slab", "program": "dft", "known_error": "In our r²SCAN tests on four faces of Fe and Ni, work functions were 0.25 to 1.0 eV too low, and Fe's mean surface energy matched measurement; other magnets' are untested."}, "notes": ["The slab was started in the crystal's magnetic order, and no other was tried at the face.", "The surface stress is rough: in our test on one face of a metal, it went from 0.8 to 1.9 N/m with the mesh and the thickness.", "The moments are sizes, for each element's outermost atoms, however deep those lie. Each is within a sphere whose radius is about 0.4 of its atom's shortest bond, so a change in that bond at the face changes the value by that alone.", "The cut breaks 27.7 Ni–O (2.05 to 2.13 Å) bonds per nm², for the two new faces together.", "The slab's two sides differ, so its energy and stress are their means, and any pair of numbers is in the order of the terminations.", "In r²SCAN+U (U = 2.4 eV on Ni and 2.5 eV on Fe) the crystal is a metal. Here it's relaxed and cut without the U, which our slabs keep only for closed shells, or for magnets with a clear gap. The slab's d or f electrons may still have settled in other orbitals than the crystal's, which isn't checked directly.", "The slab's atoms weren't shaken in DFT, so any distortion that orders the orbitals at the face may have been missed. In our tests with a U on six faces whose ions have a choice of orbitals, shaking lowered two surface energies, by 12 and 23%.", "The slab is bare and stoichiometric. A learned potential (PET-OMat) chose its cut and starting positions, from which r²SCAN relaxed it, with its middle held. A reconstruction may have been missed, and no other thickness was tried.", "The remaining notes are on the crystal's structure and ground state.", "Without a U, r²SCAN can turn an insulating oxide or halide with moments into a metal.", "r²SCAN can give a metal moments that are too large, or that the real one lacks, and can choose the wrong order."], "caution": "The crystal's structure or ground state is in some doubt; see the notes after the results.", "structure": {"cell": {"a": 5.002, "c": 13.613}, "sites": [["Ni", "3a", 0, 0, 0], ["Ni", "3a", 0, 0, 0.2919], ["Fe", "3a", 0, 0, 0.4934], ["Pd", "3a", 0, 0, 0.7993], ["O", "9b", -0.0023, 0.2987, 0.3951], ["O", "9b", 0.0274, 0.6788, 0.5602]], "relaxed_in": "r²SCAN", "starting_structure": "a calculated one, made by putting other elements into a structure from the Materials Project or the Crystallography Open Database and relaxing it with the learned potential PET-OMat", "slab": {"atoms": 30, "thickness_A": 13.6, "surface_cell": {"a": 5.0, "b": 5.0, "gamma": 120.0}}}, "values": {"mean_surface_energy_J_per_m2": 1.04, "work_function_eV": [5.31, 4.99], "mean_tensile_surface_stress_averaged_over_directions_N_per_m": -1.0, "outer_atoms_move_out_from_slab_middle_A": [{"Ni": -0.43}, {"Ni": -0.49}], "moment_within_spheres_of_topmost_atoms_μB": [{"Ni": 1.48, "Fe": 3.32}, {"Ni": 1.42, "Fe": 3.19}], "their_moment_within_spheres_in_the_crystal_μB": [{"Ni": 1.59, "Fe": 3.31}, {"Ni": 1.55, "Fe": 3.31}]}, "ground_state": {"method": "r²SCAN", "program": "dft", "energy_above_hull_meV_per_atom": 40, "magnetic_order": "ferrimagnetic"}, "notes_on_the_results": {"notes": ["The remaining notes are on the crystal's structure and ground state.", "The Fe ions lie on a symmetry axis and, by a rough count from the net moment, may have their d level partly filled, and no run started from a Jahn–Teller distortion that alternates from ion to ion. So r²SCAN could have missed a gap that needs such a distortion, or an order of the orbitals or charges."]}, "run_times": {"this_property": ["The learned potential PET-OMat, first guess at the structure, which DFT may not use (10 atoms): 6 s on 4 vCPUs (Intel Xeon).", "The learned potential PET-OMat, screening and relaxations of candidate slabs, 3 runs (at most 96 atoms): from 73 s (1 face) to 2.6 min (14 faces) on 16 vCPUs (AMD EPYC), summing to 5.2 min.", "r²SCAN relaxation in a fixed cell, 3 runs (30 atoms, spin-polarised, cell with vacuum): from 67 s (64 k-points, 5 steps) to 5.5 min (56 k-points, 8 steps) on 16 vCPUs (Intel Xeon), summing to 10 min.", "r²SCAN single point, 6 runs (spin-polarised): from 85 s (10 atoms, 2,178 k-points) to 4.9 min (30 atoms, 121 k-points, cell with vacuum) on 16 vCPUs, summing to 20 min.", "Together these used 9.3 vCPU-hours.", "These runs were for 3 cuts of its faces together."]}}